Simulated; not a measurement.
{"material": "amorphous SiO₂/largely crystalline HfO₂ with an oxide layer of 75% Nd and 25% Mo", "family": "dipole layers between amorphous silica and largely crystalline hafnia", "design": {"dopant": "Nd", "codopant": "Mo", "share": 25}, "added_cations_1e14_per_cm2": {"Mo": 1.81, "Nd": 5.44}, "method": "Learned potentials made this structure. NEP89 quenched the two films, and PET-MAD relaxed them, and then, with every mass set to 25 u, melted the middle of the stack at 5000 K, held it at 3200 K for 4.5 ps, cooled it to 1400 K in 9 ps and then to 100 K, and relaxed it. r²SCAN in our DFT code at 500 eV (PAW, Γ point, dipole correction) then relaxed it for up to 12 steps, towards 0.12 eV/Å. Atoms tagged 0 stayed where the potentials put them, and those tagged 2 moved as one body. The undoped stacks' and crystalline oxides' values were calculated beforehand in our DFT code, with the same PAW files. A threshold shift is the vacuum step of a blank, which is the same stack with a layer of HfO₂, less this stack's. The learned potential is poor for open 4f shells, so it melted La in place of Nd, and only the DFT relaxation tells the two apart. There Nd is trivalent, with its 4f electrons held in the core, so their levels are left out of the gap.", "check_against_measurements": "This method missed its check: for six elements, differences between mean shifts were 0.32 V off, where 0.25 was allowed and predicting no change gives 0.44. That supports a large change's direction, and not its size. The other quantities are unchecked. No measured shift was compared for Mo. No measured shift was compared for Nd.", "limits": "There is no silicon channel, gate metal or fixed charge, and the layer was put at the interface by hand. The potentials have no explicit long-range electrostatics. PET-MAD's energies favour large dipoles more than r²SCAN's do, so it probably exaggerates differences between layers. The slab's free faces can set its gap. The melt's height is fixed by an assumed volume for each oxide, which the added thickness mostly repeats.", "note": "This is one small glass. Its step scatters from glass to glass by 0.6 to 1.2 V, depending on the layer, so only the mean of many is a prediction. A state's shares are as our DFT code divides it among the atoms, and another division would give other shares.", "caution": "Some of these results are doubtful; see the notes after them.", "zero_of_the_shifts": "The blank only adds HfO₂ to HfO₂, which should shift nothing, yet its vacuum step lies 0.26 ± 0.05 V from that of the stack with no layer, for an unknown cause. So the zero of these shifts is unsure by about that much, and those from the blank were mostly more negative than the measured ones.", "threshold_shift_of_all_cells_V": {"mean": -0.444, "standard_error": 0.076, "cells": 126, "mean_from_the_stack_with_no_layer": -0.181}, "r2SCAN": {"vacuum_step_hafnia_less_silica_eV": -1.901, "slab_gap_eV": 1.695, "highest_filled_state_shares": {"Si": 0.01, "O": 0.96, "Hf": 0.01, "Nd": 0.01, "Mo": 0.0}, "lowest_empty_state_shares": {"Si": 0.0, "O": 0.38, "Hf": 0.02, "Nd": 0.02, "Mo": 0.58}, "threshold_shift_V": 0.3, "largest_force_left_eV_per_angstrom": 0.144, "dopants": {"Mo": {"effective_coordination_number": 5.23, "oxygen_bond_angstrom": 1.881, "share_of_its_oxygens_on_Si": 0.17, "share_of_its_oxygens_on_Hf": 0.58}, "Nd": {"effective_coordination_number": 6.17, "oxygen_bond_angstrom": 2.441, "share_of_its_oxygens_on_Si": 0.49, "share_of_its_oxygens_on_Hf": 0.51}}, "Si_O_Si_bridges": 41, "oxygens_on_one_Si": 14, "O_O_bonds": 0}, "structure_from_the_learned_potentials": {"cell_angstrom": [10.5, 10.5, 29.0], "elements": "Si Si Si Si O Si O O O O O O O O Si O Si O O O O Si Si O Si O Si Si O Si O Si O O Si O O Si Si O Si O O O Si O Si O O O O O O O O Si O O O Si O O O O O O Si O O O Si O O O O Hf Hf Hf O O Hf O Hf O Hf O O Hf O O Hf Hf O O Hf Hf O O Hf Hf O O O O Hf O O Hf O Hf O O Hf O O O O O O O Hf O O O O Hf Hf O O O O O Hf Hf O O O O O O O O Hf Hf O O O O Nd O O Nd O Mo O Nd O Nd O Nd O O O Nd Mo O O", "tags": "10110101010010101001100110010000001010010001110011011111001011010101111012222222211112211112212111111122111221212121221211121121221112221212222211111111111111111111111", "positions_angstrom": [[6.276, 6.357, 13.814], [0.029, 0.477, 6.072], [4.782, 1.1, 10.77], [1.539, 1.018, 9.805], [0.359, 4.674, 5.432], [10.146, 1.736, 12.04], [9.82, 3.483, 7.455], [8.651, 1.248, 11.77], [0.684, 6.24, 7.642], [6.501, 1.2, 10.577], [0.181, 1.954, 5.42], [3.672, 9.9, 7.724], [0.167, 7.463, 9.88], [10.15, 7.222, 5.444], [4.348, 3.964, 9.326], [7.643, 7.976, 5.521], [10.346, 6.078, 9.029], [6.54, 6.491, 7.32], [8.519, 3.264, 5.152], [4.74, 10.181, 10.001], [0.976, 9.123, 16.663], [5.299, 6.483, 8.331], [2.772, 0.63, 7.122], [2.092, 4.048, 12.19], [7.688, 0.149, 10.952], [7.267, 3.893, 7.374], [9.726, 9.904, 8.593], [1.842, 4.897, 10.857], [4.418, 3.445, 7.823], [9.18, 8.419, 5.948], [9.658, 9.838, 5.272], [4.358, 3.107, 6.253], [4.987, 6.878, 5.241], [2.139, 1.494, 8.35], [10.351, 3.975, 14.28], [1.559, 10.446, 6.28], [7.072, 5.612, 12.638], [0.732, 6.16, 6.012], [6.57, 6.749, 5.731], [5.152, 7.94, 8.975], [3.713, 6.039, 5.904], [9.44, 8.628, 7.567], [3.912, 6.239, 7.508], [4.764, 2.783, 10.374], [4.021, 9.09, 9.092], [2.12, 6.458, 11.368], [8.556, 4.02, 8.329], [9.779, 0.637, 7.516], [4.741, 0.878, 12.387], [9.54, 3.49, 15.585], [2.232, 6.563, 5.511], [0.471, 1.947, 10.657], [5.393, 5.249, 9.437], [0.461, 0.644, 12.964], [8.252, 3.358, 9.75], [0.923, 9.567, 13.367], [7.074, 5.351, 5.081], [8.817, 5.601, 8.652], [7.029, 2.75, 14.195], [9.993, 3.36, 5.843], [9.986, 3.122, 12.908], [2.829, 1.06, 10.808], [3.708, 4.437, 5.556], [0.642, 10.153, 9.438], [3.584, 1.677, 6.164], [0.425, 4.936, 10.06], [7.146, 3.866, 5.749], [2.886, 4.484, 9.693], [2.697, 8.43, 9.741], [8.519, 10.061, 9.67], [1.539, 7.858, 10.709], [5.812, 2.971, 5.519], [4.651, 0.007, 20.23], [0.879, 6.52, 23.866], [7.882, 6.519, 23.859], [4.382, 10.401, 22.389], [6.131, 2.565, 23.489], [7.881, 10.403, 22.39], [6.131, 4.036, 22.096], [9.633, 6.564, 21.904], [9.63, 2.565, 23.496], [0.67, 10.038, 20.204], [6.127, 6.876, 19.608], [10.352, 8.672, 14.162], [9.361, 9.109, 19.832], [6.132, 6.563, 21.903], [9.632, 4.036, 22.105], [4.734, 3.983, 17.85], [4.569, 2.583, 19.349], [7.781, 10.288, 20.352], [9.432, 6.106, 18.551], [7.882, 5.15, 22.386], [7.877, 3.713, 23.916], [0.992, 4.697, 20.33], [0.882, 5.152, 22.392], [0.936, 0.359, 18.329], [3.918, 3.992, 15.999], [0.462, 1.768, 16.996], [0.054, 7.095, 15.426], [2.627, 3.255, 20.088], [0.611, 5.834, 17.002], [4.641, 1.552, 14.935], [2.628, 1.316, 21.906], [2.63, 9.289, 22.105], [9.586, 3.259, 20.024], [3.981, 5.013, 20.238], [2.824, 10.307, 17.874], [0.879, 10.403, 22.392], [6.133, 1.313, 21.906], [6.244, 1.294, 19.776], [2.627, 6.567, 21.908], [8.045, 7.525, 19.36], [4.381, 5.151, 22.388], [6.196, 3.011, 16.782], [4.383, 6.518, 23.862], [4.454, 7.904, 19.796], [9.63, 9.287, 22.1], [4.382, 3.71, 23.914], [4.932, 7.199, 13.332], [6.132, 9.285, 22.099], [4.599, 9.531, 18.467], [6.043, 8.145, 17.831], [2.132, 7.307, 15.069], [0.881, 1.27, 23.867], [5.923, 5.46, 18.321], [0.908, 3.731, 16.893], [2.631, 2.565, 23.492], [8.983, 7.235, 16.782], [7.88, 8.961, 23.917], [0.878, 8.963, 23.917], [9.47, 10.165, 18.149], [8.015, 2.266, 19.299], [7.407, 8.439, 16.448], [2.63, 7.815, 23.493], [4.382, 8.96, 23.916], [0.881, 3.713, 23.919], [0.124, 7.428, 19.326], [7.881, 1.27, 23.866], [8.421, 4.998, 20.123], [4.38, 1.268, 23.861], [2.631, 4.037, 22.103], [9.63, 1.316, 21.91], [6.132, 7.813, 23.489], [9.63, 7.814, 23.49], [2.558, 4.007, 18.193], [7.197, 9.573, 12.016], [1.407, 3.694, 14.826], [7.483, 10.199, 15.645], [7.084, 3.553, 11.616], [4.33, 9.434, 15.907], [7.009, 7.562, 14.724], [8.291, 1.644, 16.78], [1.266, 8.862, 11.941], [2.672, 8.769, 16.118], [0.965, 2.15, 19.591], [3.304, 5.505, 13.901], [2.262, 9.894, 14.25], [5.738, 9.647, 13.699], [6.1, 0.357, 18.071], [2.399, 6.682, 19.493], [4.531, 3.566, 13.331], [9.826, 4.037, 18.202], [3.213, 7.7, 17.456], [2.82, 1.876, 13.252], [5.467, 3.125, 14.939], [10.276, 5.604, 14.14], [5.711, 5.242, 14.863]]}, "structure_after_r2SCAN": {"cell_angstrom": [10.5, 10.5, 29.0], "elements": "Si Si Si Si O Si O O O O O O O O Si O Si O O O O Si Si O Si O Si Si O Si O Si O O Si O O Si Si O Si O O O Si O Si O O O O O O O O Si O O O Si O O O O O O Si O O O Si O O O O Hf Hf Hf O O Hf O Hf O Hf O O Hf O O Hf Hf O O Hf Hf O O Hf Hf O O O O Hf O O Hf O Hf O O Hf O O O O O O O Hf O O O O Hf Hf O O O O O Hf Hf O O O O O O O O Hf Hf O O O O Nd O O Nd O Mo O Nd O Nd O Nd O O O Nd Mo O O", "tags": "10110101010010101001100110010000001010010001110011011111001011010101111012222222211112211112212111111122111221212121221211121121221112221212222211111111111111111111111", "positions_angstrom": [[6.414, 6.386, 13.641], [0.029, 0.477, 6.072], [4.767, 1.095, 10.761], [1.496, 1.013, 9.762], [0.359, 4.674, 5.432], [10.032, 1.793, 11.806], [9.82, 3.483, 7.455], [8.542, 1.252, 11.676], [0.684, 6.24, 7.642], [6.439, 1.191, 10.464], [0.181, 1.954, 5.42], [3.672, 9.9, 7.724], [0.126, 7.468, 9.858], [10.15, 7.222, 5.444], [4.339, 3.97, 9.315], [7.643, 7.976, 5.521], [10.33, 6.082, 9.012], [6.54, 6.491, 7.32], [8.519, 3.264, 5.152], [4.626, 10.153, 10.05], [0.783, 8.83, 16.336], [5.299, 6.483, 8.331], [2.772, 0.63, 7.122], [2.08, 4.073, 12.123], [7.623, 0.143, 10.842], [7.267, 3.893, 7.374], [9.726, 9.904, 8.593], [1.831, 4.928, 10.8], [4.418, 3.445, 7.823], [9.18, 8.419, 5.948], [9.658, 9.838, 5.272], [4.358, 3.107, 6.253], [4.987, 6.878, 5.241], [2.139, 1.494, 8.35], [10.327, 4.02, 13.904], [1.559, 10.446, 6.28], [7.208, 5.628, 12.467], [0.732, 6.16, 6.012], [6.57, 6.749, 5.731], [5.155, 7.945, 8.974], [3.713, 6.039, 5.904], [9.44, 8.628, 7.567], [3.912, 6.239, 7.508], [4.708, 2.775, 10.361], [4.002, 9.071, 9.08], [2.104, 6.483, 11.335], [8.556, 4.02, 8.329], [9.779, 0.637, 7.516], [4.718, 0.881, 12.372], [9.382, 3.609, 15.143], [2.232, 6.563, 5.511], [0.362, 1.977, 10.441], [5.39, 5.246, 9.438], [0.358, 0.741, 12.772], [8.247, 3.354, 9.742], [0.729, 9.654, 13.175], [7.074, 5.351, 5.081], [8.817, 5.601, 8.652], [6.937, 2.604, 14.041], [9.993, 3.36, 5.843], [9.853, 3.232, 12.548], [2.725, 1.074, 10.823], [3.708, 4.437, 5.556], [0.641, 10.122, 9.423], [3.584, 1.677, 6.164], [0.415, 4.94, 10.028], [7.146, 3.866, 5.749], [2.884, 4.527, 9.65], [2.667, 8.379, 9.661], [8.488, 10.088, 9.591], [1.505, 7.865, 10.647], [5.812, 2.971, 5.519], [4.45, -0.17, 19.64], [0.671, 6.335, 23.241], [7.674, 6.334, 23.234], [4.174, 10.216, 21.763], [5.923, 2.38, 22.864], [7.674, 10.218, 21.765], [5.923, 3.851, 21.471], [9.426, 6.379, 21.278], [9.423, 2.38, 22.87], [0.42, 9.945, 19.535], [5.945, 6.868, 19.092], [10.161, 8.729, 13.932], [9.176, 8.872, 19.317], [5.925, 6.378, 21.278], [9.424, 3.851, 21.48], [4.541, 3.986, 17.524], [4.357, 2.399, 18.882], [7.58, 10.068, 19.748], [9.292, 5.912, 18.106], [7.674, 4.966, 21.761], [7.67, 3.528, 23.291], [0.761, 4.52, 19.706], [0.674, 4.968, 21.766], [0.6, 0.06, 17.602], [3.867, 4.331, 15.643], [0.019, 1.531, 16.411], [-0.013, 7.069, 15.125], [2.394, 2.983, 19.506], [0.565, 5.675, 16.672], [4.292, 1.829, 14.845], [2.42, 1.131, 21.281], [2.422, 9.104, 21.48], [9.355, 3.024, 19.457], [3.742, 4.79, 19.57], [2.583, 10.253, 17.253], [0.672, 10.218, 21.767], [5.925, 1.128, 21.281], [6.028, 1.142, 19.145], [2.42, 6.382, 21.283], [7.928, 7.324, 18.875], [4.174, 4.966, 21.762], [6.029, 3.019, 16.538], [4.175, 6.333, 23.236], [4.179, 7.742, 19.221], [9.422, 9.102, 21.475], [4.174, 3.526, 23.289], [5.014, 7.154, 13.143], [5.924, 9.1, 21.474], [4.388, 9.376, 17.883], [5.995, 8.136, 17.404], [2.058, 7.345, 14.594], [0.673, 1.085, 23.242], [5.805, 5.409, 17.914], [0.656, 3.507, 16.526], [2.423, 2.38, 22.867], [8.882, 7.035, 16.38], [7.672, 8.776, 23.291], [0.67, 8.778, 23.292], [9.091, 9.713, 17.467], [7.838, 2.029, 18.7], [7.557, 8.641, 16.271], [2.422, 7.63, 22.868], [4.174, 8.775, 23.29], [0.674, 3.528, 23.294], [0.004, 7.257, 18.893], [7.674, 1.085, 23.24], [8.19, 4.769, 19.603], [4.173, 1.084, 23.236], [2.424, 3.852, 21.478], [9.423, 1.131, 21.284], [5.924, 7.628, 22.864], [9.422, 7.629, 22.864], [2.382, 3.735, 17.636], [7.172, 9.492, 11.815], [1.281, 3.48, 14.537], [7.36, 10.255, 15.165], [7.055, 3.533, 11.586], [4.231, 9.426, 15.498], [7.073, 7.639, 14.523], [8.046, 1.803, 16.125], [1.238, 8.918, 11.832], [2.565, 8.794, 15.653], [0.707, 2.008, 18.893], [3.376, 5.591, 13.665], [2.043, 10.004, 14.106], [5.791, 9.541, 13.512], [5.877, 0.214, 17.468], [2.2, 6.441, 18.808], [4.595, 3.66, 13.018], [9.5, 3.856, 17.651], [3.13, 7.632, 16.932], [2.748, 1.945, 13.074], [5.367, 3.242, 14.676], [10.416, 5.629, 13.752], [5.902, 5.207, 14.649]]}, "notes_on_the_results": {"known_limit": "Where our DFT code holds a lanthanide's 4f shell in the core, it uses pslibrary's PAW files with an added f projector. That projector was set by agreement with VASP, so a repeat in VASP isn't wholly independent. "}, "run_times": ["melt and quench of 2 cells with the learned potential PET-MAD, 64 runs (167 atoms): 3,159 to 6,174 s each on 4 vCPUs (AMD EPYC).", "r²SCAN relaxation in our DFT code, 128 runs (167 atoms): 173 to 892 s each on 16 vCPUs (AMD EPYC, Intel Xeon).", "HSE06 single point in our DFT code, 4 runs (167 atoms): 528 to 905 s each on 16 vCPUs (AMD EPYC)."]}